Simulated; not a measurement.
{"series": "Capture at the levels of Mg_Hf–Sn_Hf in monoclinic HfO₂", "what_changes": "the charge", "about": "These values are gathered from the members' own records, and the series may have further members that aren't given here. A pair of members is compared in the methods that have both. The methods disagree on it if two put it in opposite orders, each by more than any stated margin, and it's otherwise too close to tell if one is within that margin. Signs are counted likewise. A percentage is null where the mean size is within the margin. Agreement between methods doesn't show that they're right.", "quantities": [{"quantity": "the level above the valence band, in eV", "methods_and_checks": ["DFT, in supercells of 120 to 224 sites, with the screened hybrid HSE06, r²SCAN with 1/ε∞ of exact exchange (DD-r²SCAN), the middle-range hybrid HISS and plain r²SCAN. Each has its own band edges and its own curves, along the line between the two charges' minima. A small v is a vacancy. HSE06's levels passed their lab check, missing 55 measured ones, mostly in Si, Ge and GaN, by 0.13 eV on average (10% of the gap), while HISS's and r²SCAN's failed it. HSE06's differences within a host missed by 0.14 eV, nearly their own mean size, its only three in oxides were about 0.4 eV too shallow, and no gate oxide or silicon nitride was checked."], "members": [{"member": "(+2/+1)", "note": "Its own record has further notes. The search for starts, in HSE06 or r²SCAN, met a state well under its own lowest Mg_Hf–Sn_Hf(+2), at this charge or another, in which the host had rearranged further or another defect had formed. That state wasn't taken as a start. The search for starts, in HSE06 or r²SCAN, met a state well under its own lowest Mg_Hf–Sn_Hf(+1), at this charge or another, in which the host had rearranged further or another defect had formed. That state wasn't taken as a start.", "HSE06": 0.17, "DD-r²SCAN": 0.65, "HISS": 0.68}, {"member": "(+1/0)", "note": "Its own record has further notes. The search for starts, in HSE06 or r²SCAN, met a state well under its own lowest Mg_Hf–Sn_Hf(+1), at this charge or another, in which the host had rearranged further or another defect had formed. That state wasn't taken as a start.", "HSE06": 0.64, "DD-r²SCAN": 1.12, "HISS": 1.17}, {"member": "(0/-1)", "note": "-1 is never the stable charge. Its own record has further notes.", "HSE06": 1.86, "DD-r²SCAN": 2.02, "HISS": 2.36, "r²SCAN": 0.79}, {"member": "(-1/-2)", "note": "-1 is never the stable charge. Its own record has further notes.", "HSE06": 1.09, "DD-r²SCAN": 1.6, "HISS": 1.67, "r²SCAN": 0.41}, {"member": "(-2/-3)", "note": "-3 is never the stable charge. Its own record has further notes.", "HSE06": 5.01, "DD-r²SCAN": 5.57, "HISS": 5.78, "r²SCAN": 4.23}], "agreement": {"margin": 0.03, "all methods": {"on_each_member's_sign": {"agree": 5, "disagree": 0}, "on_each_pair's_order": {"agree": 10, "disagree": 0}}, "DD-r²SCAN against HSE06": {"on_each_member's_sign": {"agree": 5, "disagree": 0}, "on_each_pair's_order": {"agree": 10, "disagree": 0}, "mean_difference": 0.438, "mean_absolute_difference_as_percent_of_the_mean_size": 25.0, "mean_absolute_difference_in_changes_between_members_as_percent_of_their_mean_size": 7.6}, "HISS against HSE06": {"on_each_member's_sign": {"agree": 5, "disagree": 0}, "on_each_pair's_order": {"agree": 10, "disagree": 0}, "mean_difference": 0.578, "mean_absolute_difference_as_percent_of_the_mean_size": 33.0, "mean_absolute_difference_in_changes_between_members_as_percent_of_their_mean_size": 5.6}, "r²SCAN against HSE06": {"on_each_member's_sign": {"agree": 3, "disagree": 0}, "on_each_pair's_order": {"agree": 3, "disagree": 0}, "mean_difference": -0.843, "mean_absolute_difference_as_percent_of_the_mean_size": 31.8, "mean_absolute_difference_in_changes_between_members_as_percent_of_their_mean_size": 9.9}}}, {"quantity": "the mean of the two charges' relaxation energies, in eV", "methods_and_checks": ["DFT, in supercells of 120 to 224 sites, with the screened hybrid HSE06, r²SCAN with 1/ε∞ of exact exchange (DD-r²SCAN), the middle-range hybrid HISS and plain r²SCAN. Each has its own band edges and its own curves, along the line between the two charges' minima. A small v is a vacancy. These missed their lab check: 20 in HSE06, mostly in GaN, were too large by 0.17 eV on average (53% of their mean), as an offset and not a factor, though changes within a host were good to 28%."], "members": [{"member": "(+2/+1)", "note": "Its own record has further notes. HSE06's, DD-r²SCAN's and HISS's rest on an extended curve.", "HSE06": 1.1, "DD-r²SCAN": 1.28, "HISS": 1.39}, {"member": "(+1/0)", "note": "Its own record has further notes. HSE06's, DD-r²SCAN's and HISS's rest on an extended curve.", "HSE06": 1.22, "DD-r²SCAN": 1.4, "HISS": 1.58}, {"member": "(0/-1)", "note": "-1 is never the stable charge. Its own record has further notes. HSE06's, DD-r²SCAN's, HISS's and r²SCAN's rest on an extended curve.", "HSE06": 3.42, "DD-r²SCAN": 3.65, "HISS": 4.1}, {"member": "(-1/-2)", "note": "-1 is never the stable charge. Its own record has further notes. HSE06's, DD-r²SCAN's and r²SCAN's rest on an extended curve.", "HSE06": 1.22, "DD-r²SCAN": 1.38, "HISS": 1.5, "r²SCAN": 0.76}, {"member": "(-2/-3)", "note": "-3 is never the stable charge. Its own record has further notes. HSE06's, DD-r²SCAN's, HISS's and r²SCAN's rest on an extended curve.", "HSE06": 1.31, "DD-r²SCAN": 1.41, "HISS": 1.51, "r²SCAN": 1.14}]}, {"quantity": "the classical barrier to capturing an electron, in eV, where the level is in the gap and the curves give one under 2.5", "methods_and_checks": ["DFT, in supercells of 120 to 224 sites, with the screened hybrid HSE06, r²SCAN with 1/ε∞ of exact exchange (DD-r²SCAN), the middle-range hybrid HISS and plain r²SCAN. Each has its own band edges and its own curves, along the line between the two charges' minima. A small v is a vacancy. These missed their lab check: half of 16 in HSE06 were 0.12 to 2.3 eV where the measured activation energy is under 0.09, so a high one doesn't show that the real capture is slow."], "members": [{"member": "(+2/+1)", "note": "Its own record has further notes. HSE06's is over 2.5."}, {"member": "(+1/0)", "note": "Its own record has further notes.", "HSE06": 2.17, "HISS": 2.36}, {"member": "(0/-1)", "note": "-1 is never the stable charge. Its own record has further notes. HSE06's, DD-r²SCAN's, HISS's and r²SCAN's rest on an extended curve.", "HSE06": 0.01, "DD-r²SCAN": 0.0, "HISS": 0.03, "r²SCAN": 0.0}, {"member": "(-1/-2)", "note": "-1 is never the stable charge. Its own record has further notes.", "HSE06": 2.15, "HISS": 2.14, "r²SCAN": 2.07}, {"member": "(-2/-3)", "note": "-3 is never the stable charge. Its own record has further notes. HSE06's, DD-r²SCAN's and HISS's rest on an extended curve.", "HSE06": 0.06, "DD-r²SCAN": 0.02, "HISS": 0.08, "r²SCAN": 0.13}], "agreement": {"margin": 0.03, "all methods": {"on_each_member's_sign": {"disagree": 0}, "on_each_pair's_order": {"agree": 4, "disagree": 0}}, "HISS against HSE06": {"on_each_member's_sign": {"agree": 3, "disagree": 0}, "on_each_pair's_order": {"agree": 5, "disagree": 0}, "mean_difference": 0.055, "mean_absolute_difference_as_percent_of_the_mean_size": 5.5, "mean_absolute_difference_in_changes_between_members_as_percent_of_their_mean_size": 7.0}, "r²SCAN against HSE06": {"on_each_member's_sign": {"disagree": 0}, "on_each_pair's_order": {"agree": 3, "disagree": 0}, "mean_difference": -0.00667, "mean_absolute_difference_as_percent_of_the_mean_size": 7.2, "mean_absolute_difference_in_changes_between_members_as_percent_of_their_mean_size": 7.0}, "DD-r²SCAN against HSE06": {"on_each_member's_sign": {"agree": 0, "disagree": 0}, "on_each_pair's_order": {"agree": 0, "disagree": 0}, "mean_difference": -0.025, "mean_absolute_difference_as_percent_of_the_mean_size": 71.4, "mean_absolute_difference_in_changes_between_members_as_percent_of_their_mean_size": 60.0}}}, {"quantity": "the classical barrier to capturing a hole, in eV, where the level is in the gap and the curves give one under 2.5", "methods_and_checks": ["DFT, in supercells of 120 to 224 sites, with the screened hybrid HSE06, r²SCAN with 1/ε∞ of exact exchange (DD-r²SCAN), the middle-range hybrid HISS and plain r²SCAN. Each has its own band edges and its own curves, along the line between the two charges' minima. A small v is a vacancy. These missed their lab check: half of 16 in HSE06 were 0.12 to 2.3 eV where the measured activation energy is under 0.09, so a high one doesn't show that the real capture is slow."], "members": [{"member": "(+2/+1)", "note": "Its own record has further notes. HSE06's, DD-r²SCAN's and HISS's rest on an extended curve.", "DD-r²SCAN": 0.07, "HISS": 0.09}, {"member": "(+1/0)", "note": "Its own record has further notes. HSE06's, DD-r²SCAN's and HISS's rest on an extended curve.", "HSE06": 0.04, "DD-r²SCAN": 0.0, "HISS": 0.02}, {"member": "(0/-1)", "note": "-1 is never the stable charge. Its own record has further notes. r²SCAN's rests on an extended curve.", "HSE06": 0.46, "DD-r²SCAN": 0.48, "HISS": 0.54}, {"member": "(-1/-2)", "note": "-1 is never the stable charge. Its own record has further notes. HSE06's, DD-r²SCAN's, HISS's and r²SCAN's rest on an extended curve.", "HSE06": 0.0, "DD-r²SCAN": 0.02, "HISS": 0.01, "r²SCAN": 0.01}, {"member": "(-2/-3)", "note": "-3 is never the stable charge. Its own record has further notes. HSE06's is over 2.5.", "r²SCAN": 2.19}]}]}